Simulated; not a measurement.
{"formula": "BaCaGa2", "space_group": "P4/mmm", "property": "relaxed structure and formation energy", "method": {"name": "r²SCAN", "program": "dft", "known_error": "On alloys and other crystals with few anions or none in our tests, it missed measured formation enthalpies by 0.05 eV per atom and volumes by 1.5% on average. Its competing phases and elements may have used any of our builds. Put on one zero, their energies agreed within 0.13 meV per atom in nine of ten, but about one magnetic run in fifty ended in another state."}, "notes": ["A learned potential took the relaxation's first steps, and DFT finished it. No distortion of lower symmetry was looked for, except any that an order of spins or orbitals brings, so the crystal may be unstable against one.", "The hull is built from a list of measured and predicted phases of these elements, in the same method. Most of those were relaxed by a learned potential and then loosely by DFT, which in a few left the potential's cell as it was.", "The states at the Fermi level are averaged over about 0.1 eV.", "The formation energy is relative to bcc Ba, fcc Ca and α-Ga.", "Our list of phases has no other structure of this formula, so none was compared."], "structure": {"cell": {"a": 3.896, "c": 7.602}, "sites": [["Ba", "1a", 0, 0, 0], ["Ca", "1b", 0, 0, 0.5], ["Ga", "2h", 0.5, 0.5, 0.3066]], "relaxed_in": "r²SCAN", "before_relaxation": {"source": "a calculated one from the Alexandria database", "space_group": "P4/mmm", "cell": {"a": 3.906, "c": 7.723}, "sites": [["Ba", "1a", 0, 0, 0], ["Ca", "1b", 0, 0, 0.5], ["Ga", "2h", 0.5, 0.5, 0.303]]}}, "values": {"formation_energy_eV_per_atom": -0.443, "energy_above_hull_meV_per_atom": 68, "cohesive_energy_eV_per_atom": 2.89, "band_gap_eV": 0.0, "states_at_fermi_level_per_eV_per_atom": 0.47, "unenhanced_sommerfeld_coefficient_mJ_per_K2_per_mol_of_atoms": 1.12, "density_g_per_cm3": 4.56, "volume_Å3_per_atom": 28.85, "magnetic_order": "none", "dimensions_of_bonding": 3, "is_polar": false, "nearest_neighbours_Å": {"Ga–Ga": 2.94, "Ca–Ga": 3.12, "Ba–Ga": 3.61}, "neighbours": {"Ba": "8 Ga at 3.61 Å, 2 Ca at 3.80 Å and 4 Ba at 3.90 Å", "Ca": "8 Ga at 3.12 Å and 2 Ba at 3.80 Å", "Ga": "1 Ga at 2.94 Å, 4 Ca at 3.12 Å and 4 Ba at 3.61 Å"}, "shortest_distances_of_other_pairs_Å": {"Ca–Ca": 3.9}, "lowest_mixture_of_other_formulas": [{"formula": "Ca8Ga7", "space_group": "P2_13", "share_of_atoms": 0.469, "formation_energy_eV_per_atom": -0.519, "structure_is_by_analogy": true}, {"formula": "Ba5Ga6", "space_group": "P6_3/mcm", "share_of_atoms": 0.423, "formation_energy_eV_per_atom": -0.515, "structure_is_from": "the Materials Project"}, {"formula": "Ba8Ga7", "space_group": "P2_13", "share_of_atoms": 0.108, "formation_energy_eV_per_atom": -0.468, "structure_is_from": "the Materials Project"}], "energy_above_that_mixture_meV_per_atom": 68}, "notes_on_the_results": {"notes": ["No moments survive from a start with parallel spins."]}, "run_times": {"relaxation_and_ground_state": ["The learned potential PET-MAD, first guess at the structure, which DFT may not use (4 atoms): 13 s on 4 vCPUs (AMD EPYC).", "r²SCAN single point, 3 runs (4 atoms): from 7 s (294 k-points, light settings) to 11 s (294 k-points, spin-polarised, light settings) on 4 vCPUs (Intel Xeon), summing to 27 s.", "r²SCAN relaxation (4 atoms, 384 k-points, 4 steps): 13 s on 4 vCPUs (Intel Xeon).", "r²SCAN relaxation (4 atoms, 1,728 k-points, 5 steps): 20 s on 16 vCPUs (Intel Xeon).", "r²SCAN single point with band energies (4 atoms, 384 k-points, bands at 175 k-points): 29 s on 4 vCPUs (Intel Xeon).", "Together these used 11 vCPU-minutes."]}}